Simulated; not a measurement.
{"formula": "CaBr2·6H2O", "space_group": "P321", "property": "point defect", "of": {"defect": "O on Br's site"}, "method": {"name": "r²SCAN+rVV10 supercell at one k-point, searched from several starting structures in PBEsol, corrected for its size, and set against HSE06's band edges", "program": "VASP 6.6.1, with our DFT code for the band edges and the permittivity, and pydefect 0.10.1 for the correction"}, "notes": ["Charges from +1 to −1 were calculated, in a supercell of 126 atoms whose images lie 11.2 Å apart. There, at one mean-value k-point, away from Γ, VASP relaxed twelve defect structures with PBEsol, and then, with r²SCAN+rVV10, the best at each charge that the defect held. A relaxation stops, often at its first step in the second functional, once it is predicted to gain under 4 meV more in the first or 8 meV in the second, and that gain is counted. One that runs out of steps may have up to 50 meV left. The size correction (after Kumagai and Oba) uses a static permittivity of 5.4 to 9.3 by axis.", "The remaining notes are on the crystal's structure and ground state.", "The gap in r²SCAN+rVV10 is typically 20 to 30% too narrow, by our tests."], "caution": "Some of these results are doubtful; see the notes after them.", "values": {"stable_charges": null, "transition_levels": null, "formation_energy_with_fermi_level_at_valence_band_top_eV": null, "formation_energy_with_fermi_level_in_mid_gap_eV": null}, "structure": {"cell": {"a": 8.053, "c": 3.903}, "sites": [["Ca", "1a", 0, 0, 0], ["O", "3e", 0.3015, 0, 0], ["O", "3f", 0.7952, 0, 0.5], ["H", "6g", 0.0968, 0.4229, 0.0984], ["H", "6g", 0.1097, 0.7759, 0.5286], ["Br", "2d", "1/3", "2/3", 0.4447]], "relaxed_in": "r²SCAN+rVV10", "starting_structure": "a measured one from the Crystallography Open Database"}, "ground_state": {"method": "r²SCAN+rVV10", "program": "our DFT code", "energy_above_hull_meV_per_atom": 0, "magnetic_order": "none"}, "notes_on_the_results": {"notes": ["The band edges are HSE06's, by our DFT code, 5.4 eV apart. Aligned by the mean electrostatic potential, HSE06's valence-band top lies 0.44 eV below r²SCAN+rVV10's, and its conduction-band bottom 0.38 eV above r²SCAN+rVV10's, whose gap is 4.54 eV with the supercell's settings. Unless it is said below, a deep level stays put while those edges move, so its depth changes by that edge's shift.", "The defect's levels aren't settled, since at a charge of +1 a run didn't finish or didn't settle.", "The study goes on without counting those runs of the defect, so none of the numbers below is settled. As the Fermi level rises through the gap, the defect's charge goes from +1 to −1. (+1/−1) lies 1.30 eV above the valence-band top and 4.06 eV below the conduction-band bottom. It takes more than one electron at once (negative U), and there the charge 0 lies 0.42 eV higher. A missing state could only deepen the acceptor level.", "At a charge of −1, it has 4 H at 0.99 to 2.52 Å, where Br had 6 H at 2.36 to 2.39 Å (of which 2 H are now 2.84 Å away), and lies 0.8 Å off the site, and 2 H atoms have moved 1.1 to 1.3 Å towards the defect's site. At a charge of +1, it has 3 H at 1.64 Å and 1 Br at 1.83 Å, where Br had 6 H at 2.36 to 2.39 Å (of which 3 H are now 3.66 Å away), and lies 2.2 Å off the site.", "Formation energy, not settled: 0.78 eV with the Fermi level in mid-gap (0.85 eV at the valence-band top and −1.91 eV at the conduction-band bottom), under the conditions of growth that favour the defect most, with chemical potentials, counted from the elements at 0 K, of −1.63 eV for O and −1.08 eV for Br, in equilibrium with Br₂ gas at 1000 K and 1 bar, solid H₂O from the Materials Project and solid Ca(OH)₂ from the Materials Project. Under the conditions that favour it least, it costs 0.19 eV more. Where the energy is below zero, the defect would form until it had moved the Fermi level.", "At a charge of 0 the defect can capture an electron from the conduction-band bottom, which frees 4.48 eV. Its luminescence isn't settled, since its levels aren't, so these numbers are only for information. The atoms then move, by 5.7 amu^½ Å in mass-weighted distance, and give 1.94 eV to phonons, so the emission peaks at 2.54 eV. Of that relaxation, 0.40 eV is the correction for the cell's size, mostly for the ions' polarisation beyond it. The motion and its forces are only those within the cell. By the forces that set off that motion, the phonons' mean energy is 117 meV, and so the Huang–Rhys factor is 17. That makes the band 1.12 eV wide at half its height in the cold, and 1.13 eV at 300 K. The two states' parabolas cross 0.83 eV up, which is the classical barrier to capture without light. Any error in HSE06's gap passes into these energies. This capture is at the level (0/−1), 0.89 eV above the valence-band top and 4.48 eV below the conduction-band bottom. That isn't among the levels above, since the state at a charge of 0 misses being stable by 0.42 eV where it comes nearest. In that state, with one unpaired electron and 88% of the atoms' spin on one Br and one O, it has 3 H at 1.05 to 1.72 Å, where Br had 6 H at 2.36 to 2.39 Å (of which 3 H are now 3.01 to 3.26 Å away), and lies 1.7 Å off the site, and 3 H atoms have moved 0.8 to 1.1 Å off their sites.", "At a charge of +1 at least one starting structure didn't settle, or rearranged the whole cell, and is left out.", "At a charge of +1 it has moved so far that it is really an interstitial beside a vacancy. Only the nearest neighbours are listed, so longer bonds may be left out.", "The remaining notes are on the crystal's structure and ground state.", "Its volume ends 5% smaller than in the measured structure from which it began. The calculation leaves out thermal and zero-point expansion."], "on_the_method": {"known_error": "This sort of defect wasn't checked systematically, but donors' levels deeper than 0.1 eV were 0.4 eV from measured ones on average, and anion vacancies' 0.6 eV; formation energies were 0.5 eV off for Schottky and Frenkel pairs, nearly all in halides, and a like calculation of neutral oxygen vacancies was 0.8 eV off."}}, "run_times": {"this_property": ["Our DFT code, r²SCAN single point, 2 runs (21 atoms): 8 s (45 k-points) and 10 s (250 k-points) on 4 vCPUs (AMD EPYC).", "Our DFT code, r²SCAN single point with band energies (21 atoms, 45 k-points, bands at 71 k-points): 7 s on 16 vCPUs (AMD EPYC).", "Our DFT code, r²SCAN single point with band energies (21 atoms, 45 k-points, bands at 4 k-points): 9 s on 4 vCPUs (AMD EPYC).", "Our DFT code, HSE06 single point (21 atoms, 36 k-points): 20 s on 16 vCPUs (Intel Xeon).", "Our DFT code, r²SCAN single point with band energies (21 atoms, 128 k-points, bands at 4 k-points): 12 s on 4 vCPUs (AMD EPYC).", "Our DFT code, r²SCAN DFPT Γ-point phonons, permittivity and Born charges with their ground state (21 atoms, 45 k-points, further k-points of its own for the field's response): 29 s on 16 vCPUs (AMD EPYC).", "pydefect, finite-size charge corrections, 15 runs: 2 to 4 s each on 4 vCPUs, summing to 41 s.", "Its runs, timed or not, include those on the perfect crystal, and any on an element, but not those behind its hull of competing phases."]}}